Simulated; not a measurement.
{"molecule": "HfCl3(OSiH3)", "what": "How trichloro(siloxo)hafnium ionises, takes up an electron and breaks into ions, in the gas", "formula": "H3Cl3HfOSi", "ligands": {"OSiH3": "siloxo"}, "about": "Each species is calculated as one molecule in vacuum, in its lowest form found. Molecules are chosen to fill series, and some have never been made.", "series": ["The ions of MCl3(OSiH3), in the gas", "The ions of HfCl3X, in the gas", "Ions by the loss of Cl from MCl3(OSiH3), in the gas", "Ions by the loss of Cl from HfCl3X, in the gas", "Ions by the loss of OSiH3 from MCl3(OSiH3), in the gas", "Ions by the loss of X from HfCl3X, in the gas"], "method": {"program": "PySCF 2.15.1, with density fitting. Our own code converges most of its orbitals, by direct minimisation, moves the atoms, and does some of its sums in a faster order.", "structures": "Relaxed in ωB97X-D3(BJ) and def2-TZVP (def2-SVP on C and H past 12 atoms), with core potentials beyond Kr, and with diffuse s and p functions for an anion. Differences of its forces gave the harmonic vibrations. Hirshfeld's charges and spins rest on spherical, spin-restricted Hartree–Fock atoms in their ground configurations, with fractional fillings.", "search": "A neutral's shapes, conformers and spins were searched with the learned potential OrbMol-v2, and then with DFT. Each ion was relaxed in its likely spins, first in def2-SVP, from the neutral's structure, from forms that the potential proposed and, with up to 8 atoms, from stretched and bent ones. It's the lowest form that any start reached, even if its bonds changed. Other isomers weren't searched for, and may lie lower.", "energies": "Differences of single points on those structures, with all electrons and scalar relativity (X2C), in x2c-TZVPPall with diffuse s, p and d functions (on H, x2c-TZVPall with a diffuse s). Each electronic state is the lowest found in ωB97X-D3(BJ), and the other methods start from it. Open shells are unrestricted, and so is a singlet where that was found to lower it. The main method is ωB97M-V, whose VV10 term is added after convergence, and B2GP-PLYP is a double hybrid. Each species has the spin that is lowest in ωB97M-V, unless all three other functionals put another lower. PBE0, and r²SCAN more so, tend to spread a hole or an extra electron too widely, which makes such ions too stable. An anion counts only if it holds its electron, in ωB97M-V and at its own structure, since the energy of one that doesn't depends on the basis.", "CCSD(T)": "On BHandHLYP's determinant of the same state, in x2c-QZVPPall with diffuse s to f functions (on H, x2c-TZVPPall with diffuse s and p). The empty orbitals are cut to the natural ones with fillings over about 10⁻⁴, and MP2 adds the rest. The valence is correlated, with the outer core of groups 1 to 12 and the filled d shell of groups 13 and 14. It isn't extrapolated to a complete basis.", "shared_terms": "Every method's value includes the same spin–orbit shift, from two-component X2C with Boettger's screening, in a split-valence basis, with 30% exact and 70% non-collinear Slater exchange, whose spin part is scaled where a transition metal's spin would otherwise change. In tests that scaling itself lowered a state by up to 0.14 eV (2% of an ionisation energy), and which states had it isn't recorded. The shift can also miss much of a degenerate level's lowering, which matters most in small radicals of heavy metals. Adiabatic values and thresholds are for 0 K, with the same unscaled zero-point energies. Vertical ones have none. An affinity is positive where the anion lies below the neutral.", "neutrals_whose_search_was_refined_in_PBE0-D3(BJ)_in_dft": ["HfCl3(OSiH3)", "HfCl2(OSiH3)", "HfCl3", "SiH3O"]}, "checks_against_measurements": ["On 24 measured vertical ionisation energies of transition metals' compounds (d⁰ and d¹⁰ halides and oxides, metallocenes and two carbonyls), ωB97M-V is off by a mean of 0.22 eV (2.3%), which passes the limit of 5% that was set beforehand, as do its trends. It had no case like this one, so this counts as unchecked.", "On 23 measured adiabatic ionisation energies of transition metals' compounds (small oxides, carbonyls, Cp compounds and three monofluorides), ωB97M-V is off by a mean of 0.22 eV (2.9%), which passes the limit of 5% that was set beforehand, as do its trends. It had no case like this one, so this counts as unchecked.", "On 36 measured adiabatic electron affinities of transition metals' compounds (mostly oxides and carbonyls, with only two halides), ωB97M-V is off by a mean of 0.20 eV (9.8%), which passes the limit of 12% that was set beforehand, as do its trends. It had no case like this one, so this counts as unchecked.", "On 14 measured vertical detachment energies (two thirds of them of metal halides' closed-shell anions), ωB97M-V is off by a mean of 0.13 eV (2.7%), but that is too few to judge. It gave no value for 1 more. Its mean signed error is -2.0%, and its largest is 0.22 eV. Its differences between related molecules are 17% off, and 5 of the 5 that are clearly not zero have the right sign. The other methods' mean errors are PBE0-D3(BJ) 11.1% on 14, r²SCAN-D4 15.0% on 14, B2GP-PLYP-D3(BJ) 5.4% on 14, CCSD(T) 1.2% on 14.", "On 16 measured thresholds of dissociative ionisation (of halomethanes, three hydrides and three carbonyls), ωB97M-V is off by a mean of 0.25 eV (2.1%), which passes the limit of 3% that was set beforehand, as do its trends. It had no case like this one, so this counts as unchecked.", "Vertical affinities and the other thresholds have no check of their own."], "check_of_the_search": "120 of these molecules, of up to 25 atoms, were drawn at random and calculated again from other starts, with twice the search. Of 63 main-group ones, 59 kept their ionisation energies and adiabatic affinity within 0.05 eV (about 0.5% of an ionisation energy), and in 1 a value changed by over 0.2 eV or only one search found the ion. Of 57 with a transition metal, 54 kept their ionisation energies and adiabatic affinity within 0.05 eV (about 0.5% of an ionisation energy), and in none a value changed by over 0.2 eV or only one search found the ion.", "check_in_a_second_code": "Psi4 1.11 repeated ωB97M-V's single points for 56 small molecules drawn at random, from its own first guess and with no search for the electronic state. Of 99 adiabatic ionisation energies and affinities, 88 agree within 0.02 eV (about 0.2% of an ionisation energy, or 1% of an affinity), and 9 differ by over 0.1 eV. In 8 of those Psi4's total energies are the higher, as they would be if it stopped in a higher state. The median difference is 0.3 meV. ", "doubts": ["Some of these results are doubtful; see the notes after them."], "ionisation": {"vertical_ionisation_energy": {"eV": {"ωB97M-V": 11.61, "PBE0-D3(BJ)": 11.0, "r²SCAN-D4": 10.6, "B2GP-PLYP-D3(BJ)": 11.69, "CCSD(T)": 11.77}, "agreement": "They agree on its sign, and span 1.17 eV (10% of ωB97M-V's).", "of_which_eV": {"spin–orbit": -0.01}}, "adiabatic_ionisation_energy": {"eV": {"ωB97M-V": 10.86, "PBE0-D3(BJ)": 10.69, "r²SCAN-D4": 10.6, "B2GP-PLYP-D3(BJ)": 10.86, "CCSD(T)": 10.99}, "agreement": "They agree on its sign, and span 0.39 eV (4% of ωB97M-V's).", "of_which_eV": {"zero-point": -0.13, "spin–orbit": 0.01}}, "the_ion's_relaxation_from_the_neutral's_structure_in_ωB97M-V_eV": -0.64, "the_orbital_that_is_emptied_in_ωB97M-V": {"percent_on": {"Cl 3p": 34, "O 2p": 33, "H 1s": 24, "Si 3p": 7}, "rms_radius_Å": 2.6, "without_that_electron_it_is_a": "doublet"}}, "attachment": {"adiabatic_electron_affinity": {"eV": {"ωB97M-V": 0.87, "PBE0-D3(BJ)": 0.83, "r²SCAN-D4": 0.86, "B2GP-PLYP-D3(BJ)": 0.77, "CCSD(T)": 0.85}, "agreement": "They agree on its sign, and span 0.10 eV (11% of ωB97M-V's).", "of_which_eV": {"zero-point": 0.03, "spin–orbit": -0.03}}, "anion's_vertical_detachment_energy": {"eV": {"ωB97M-V": 2.3, "PBE0-D3(BJ)": 2.29, "r²SCAN-D4": 2.33, "B2GP-PLYP-D3(BJ)": 2.22, "CCSD(T)": 2.24}, "agreement": "They agree on its sign, and span 0.11 eV (5% of ωB97M-V's).", "of_which_eV": {"spin–orbit": 0.01}}, "the_extra_electron's_orbital_in_the_relaxed_anion_in_ωB97M-V": {"percent_on": {"Hf 5d": 59, "Hf 6s": 24, "Cl 3p": 7, "beyond the free atoms' filled and partly filled shells": 8}, "rms_radius_Å": 1.8, "without_that_electron_it_is_a": "singlet"}, "notes": ["At the neutral's structure, HfCl3(OSiH3)⁻ isn't bound in these calculations, so no vertical affinity is given."]}, "breaking": {"a_threshold_is": "The least energy that an electron has to bring, for two parts at rest in their lowest forms. An ion can appear later than that, since no barrier or rate of breaking is calculated, and attachment happens only at the molecule's resonances, which aren't calculated either. A negative threshold means that the step gives out energy. To break a bond into neutrals or an ion pair, an electron usually has to excite the molecule first, which can take several eV more than the energy given. Only the breaks that are listed were calculated, and another, such as one within a ligand or the loss of H2 or HX, may need less.", "breaks": [{"parts": [{"species": "HfCl2(OSiH3)", "name": "dichloro(siloxo)hafnium", "spins": {"HfCl2(OSiH3)": "doublet", "HfCl2(OSiH3)⁺": "singlet", "HfCl2(OSiH3)⁻": "singlet"}, "in_ωB97M-V_eV": {"adiabatic ionisation energy": 7.27, "adiabatic electron affinity": 1.18}}, {"species": "Cl", "name": "chlorine atom", "spins": {"Cl": "doublet", "Cl⁺": "triplet", "Cl⁻": "singlet"}, "in_ωB97M-V_eV": {"adiabatic ionisation energy": 12.99, "adiabatic electron affinity": 3.59}}], "thresholds": [{"bond dissociation energy at 0 K": "HfCl3(OSiH3) → HfCl2(OSiH3) + Cl", "eV": {"ωB97M-V": 5.29, "PBE0-D3(BJ)": 5.23, "r²SCAN-D4": 5.29, "B2GP-PLYP-D3(BJ)": 5.32, "CCSD(T)": 5.26}, "agreement": "They agree on its sign, and span 0.09 eV (2% of ωB97M-V's).", "of_which_eV": {"zero-point": -0.05, "spin–orbit": -0.02}}, {"dissociative ionisation": "e⁻ + HfCl3(OSiH3) → HfCl2(OSiH3)⁺ + Cl + 2 e⁻", "eV": {"ωB97M-V": 12.56, "PBE0-D3(BJ)": 12.48, "r²SCAN-D4": 12.58, "B2GP-PLYP-D3(BJ)": 12.56, "CCSD(T)": 12.56}, "agreement": "They agree on its sign, and span 0.10 eV (1% of ωB97M-V's).", "of_which_eV": {"zero-point": -0.03, "spin–orbit": -0.04}, "dissociation_energy_of_HfCl3(OSiH3)⁺_into_these_in_ωB97M-V_eV": 1.7}, {"dissociative ionisation": "e⁻ + HfCl3(OSiH3) → HfCl2(OSiH3) + Cl⁺ + 2 e⁻", "eV": {"ωB97M-V": 18.28, "PBE0-D3(BJ)": 18.21, "r²SCAN-D4": 18.31, "B2GP-PLYP-D3(BJ)": 18.2, "CCSD(T)": 18.16}, "agreement": "They agree on its sign, and span 0.15 eV (1% of ωB97M-V's).", "of_which_eV": {"zero-point": -0.05, "spin–orbit": 0.01}, "dissociation_energy_of_HfCl3(OSiH3)⁺_into_these_in_ωB97M-V_eV": 7.42}, {"dissociative attachment": "e⁻ + HfCl3(OSiH3) → HfCl2(OSiH3)⁻ + Cl", "eV": {"ωB97M-V": 4.11, "PBE0-D3(BJ)": 4.16, "r²SCAN-D4": 4.29, "B2GP-PLYP-D3(BJ)": 4.14, "CCSD(T)": 3.97}, "agreement": "They agree on its sign, and span 0.32 eV (8% of ωB97M-V's).", "of_which_eV": {"zero-point": -0.07, "spin–orbit": -0.02}, "dissociation_energy_of_HfCl3(OSiH3)⁻_into_these_in_ωB97M-V_eV": 4.98}, {"dissociative attachment": "e⁻ + HfCl3(OSiH3) → HfCl2(OSiH3) + Cl⁻", "eV": {"ωB97M-V": 1.71, "PBE0-D3(BJ)": 1.71, "r²SCAN-D4": 1.71, "B2GP-PLYP-D3(BJ)": 1.81, "CCSD(T)": 1.74}, "agreement": "They agree on its sign, and span 0.10 eV (6% of ωB97M-V's).", "of_which_eV": {"zero-point": -0.05, "spin–orbit": 0.02}, "dissociation_energy_of_HfCl3(OSiH3)⁻_into_these_in_ωB97M-V_eV": 2.57}, {"ion pair": "e⁻ + HfCl3(OSiH3) → HfCl2(OSiH3)⁺ + Cl⁻ + e⁻", "eV": {"ωB97M-V": 8.98, "PBE0-D3(BJ)": 8.96, "r²SCAN-D4": 9.01, "B2GP-PLYP-D3(BJ)": 9.05, "CCSD(T)": 9.03}, "agreement": "They agree on its sign, and span 0.09 eV (1% of ωB97M-V's).", "of_which_eV": {"zero-point": -0.03, "spin–orbit": 0.0}}]}, {"parts": [{"species": "HfCl3", "name": "hafnium trichloride", "spins": {"HfCl3": "doublet", "HfCl3⁺": "singlet", "HfCl3⁻": "singlet"}, "in_ωB97M-V_eV": {"adiabatic ionisation energy": 7.78, "adiabatic electron affinity": 1.34}}, {"species": "SiH3O", "name": "siloxy radical", "spins": {"SiH3O": "doublet", "SiH3O⁺": "singlet", "SiH3O⁻": "singlet"}, "in_ωB97M-V_eV": {"adiabatic ionisation energy, to SiH3O⁺ (rearranged)": 6.13, "adiabatic electron affinity": 3.17}, "notes": ["SiH3O⁺ has 1 stretched or broken Si–H bond (2.31 Å) and 1 new O–H contact at a bonding distance (0.97 Å).", "In the search's def2-SVP, the lowest form with the neutral's bonds is a triplet 5.1 eV higher, which may not be a minimum."]}], "thresholds": [{"bond dissociation energy at 0 K": "HfCl3(OSiH3) → HfCl3 + SiH3O", "eV": {"ωB97M-V": 6.08, "PBE0-D3(BJ)": 5.93, "r²SCAN-D4": 5.92, "B2GP-PLYP-D3(BJ)": 6.25, "CCSD(T)": 6.19}, "agreement": "They agree on its sign, and span 0.33 eV (5% of ωB97M-V's).", "of_which_eV": {"zero-point": -0.1, "spin–orbit": 0.06}}, {"dissociative ionisation": "e⁻ + HfCl3(OSiH3) → HfCl3⁺ + SiH3O + 2 e⁻", "eV": {"ωB97M-V": 13.86, "PBE0-D3(BJ)": 13.68, "r²SCAN-D4": 13.7, "B2GP-PLYP-D3(BJ)": 14.0, "CCSD(T)": 13.99}, "agreement": "They agree on its sign, and span 0.32 eV (2% of ωB97M-V's).", "of_which_eV": {"zero-point": -0.09, "spin–orbit": 0.04}, "dissociation_energy_of_HfCl3(OSiH3)⁺_into_these_in_ωB97M-V_eV": 2.99}, {"dissociative ionisation": "e⁻ + HfCl3(OSiH3) → HfCl3 + SiH3O⁺ (rearranged) + 2 e⁻", "eV": {"ωB97M-V": 12.21, "PBE0-D3(BJ)": 12.21, "r²SCAN-D4": 12.32, "B2GP-PLYP-D3(BJ)": 12.35, "CCSD(T)": 12.33}, "agreement": "They agree on its sign, and span 0.14 eV (1% of ωB97M-V's).", "of_which_eV": {"zero-point": 0.0, "spin–orbit": 0.06}, "dissociation_energy_of_HfCl3(OSiH3)⁺_into_these_in_ωB97M-V_eV": 1.35}, {"dissociative attachment": "e⁻ + HfCl3(OSiH3) → HfCl3⁻ + SiH3O", "eV": {"ωB97M-V": 4.74, "PBE0-D3(BJ)": 4.73, "r²SCAN-D4": 4.82, "B2GP-PLYP-D3(BJ)": 4.92, "CCSD(T)": 4.74}, "agreement": "They agree on its sign, and span 0.19 eV (4% of ωB97M-V's).", "of_which_eV": {"zero-point": -0.12, "spin–orbit": 0.04}, "dissociation_energy_of_HfCl3(OSiH3)⁻_into_these_in_ωB97M-V_eV": 5.61}, {"dissociative attachment": "e⁻ + HfCl3(OSiH3) → HfCl3 + SiH3O⁻", "eV": {"ωB97M-V": 2.91, "PBE0-D3(BJ)": 2.87, "r²SCAN-D4": 2.84, "B2GP-PLYP-D3(BJ)": 3.04, "CCSD(T)": 2.92}, "agreement": "They agree on its sign, and span 0.20 eV (7% of ωB97M-V's).", "of_which_eV": {"zero-point": -0.11, "spin–orbit": 0.06}, "dissociation_energy_of_HfCl3(OSiH3)⁻_into_these_in_ωB97M-V_eV": 3.78}, {"ion pair": "e⁻ + HfCl3(OSiH3) → HfCl3⁺ + SiH3O⁻ + e⁻", "eV": {"ωB97M-V": 10.69, "PBE0-D3(BJ)": 10.62, "r²SCAN-D4": 10.62, "B2GP-PLYP-D3(BJ)": 10.8, "CCSD(T)": 10.72}, "agreement": "They agree on its sign, and span 0.18 eV (2% of ωB97M-V's).", "of_which_eV": {"zero-point": -0.09, "spin–orbit": 0.04}}]}], "notes": ["In ωB97M-V the lowest dissociative ionisation here is e⁻ + HfCl3(OSiH3) → HfCl3 + SiH3O⁺ (rearranged) + 2 e⁻, at 12.21 eV. It's the lowest in the other methods too.", "Of the thresholds given, the lowest whose ion keeps its own bonds is e⁻ + HfCl3(OSiH3) → HfCl2(OSiH3)⁺ + Cl + 2 e⁻, at 12.56 eV.", "In ωB97M-V the lowest dissociative attachment here is e⁻ + HfCl3(OSiH3) → HfCl2(OSiH3) + Cl⁻, at 1.71 eV. It's the lowest in the other methods too."]}, "structures": [{"species": "HfCl3(OSiH3)", "spin": "singlet", "in_ωB97X-D3(BJ)": {"parts": [{"part": "Hf", "count": 1, "Hirshfeld_charge_e": 0.74}, {"part": "Cl", "count": 3, "distances_Å": {"Hf–Cl": 2.332}, "Hirshfeld_charge_e": -0.19}, {"part": "OSiH3", "count": 1, "distances_Å": {"Hf–O": 1.898}, "Hirshfeld_charge_e": -0.18}], "angles_degrees": {"Cl–Hf–Cl": [110, 111], "Cl–Hf–O": [108, 109]}, "zero_point_energy_eV": 0.905, "atoms_Å": "Hf 0.000 0.000 0.000; Cl 1.825 0.266 1.427; Cl -1.378 1.880 0.083; Cl -1.200 -1.918 0.567; Si 1.261 -0.389 -3.295; O 0.654 -0.200 -1.771; H 0.745 0.701 -4.153; H 2.739 -0.331 -3.230; H 0.826 -1.702 -3.822"}}, {"species": "HfCl3(OSiH3)⁺", "spin": "doublet", "⟨S²⟩_in_ωB97M-V": 0.76, "starts_relaxed": {"by the learned potential": 20, "by DFT": 3}, "in_ωB97X-D3(BJ)": {"parts": [{"part": "Hf", "count": 1, "Hirshfeld_charge_e": 0.79, "Hirshfeld_spin": 0.0}, {"part": "Cl", "count": 3, "distances_Å": {"Hf–Cl": 2.294}, "Hirshfeld_charge_e": -0.11, "Hirshfeld_spin": 0.0}, {"part": "OSiH3", "count": 1, "distances_Å": {"Hf–O": 2.03}, "Hirshfeld_charge_e": 0.55, "Hirshfeld_spin": 0.99}], "angles_degrees": {"Cl–Hf–Cl": [112, 113], "Cl–Hf–O": [106]}, "zero_point_energy_eV": 0.78, "atoms_Å": "Hf 0.000 0.000 0.000; Cl 2.136 -0.113 0.829; Cl -0.996 2.031 0.383; Cl -1.294 -1.759 0.706; Si 0.350 -0.333 -3.557; O 0.159 -0.187 -2.015; H -1.011 -0.340 -4.354; H 1.492 0.251 -4.256; H -0.160 -1.719 -4.115"}}, {"species": "HfCl3(OSiH3)⁻", "spin": "doublet", "⟨S²⟩_in_ωB97M-V": 0.75, "starts_relaxed": {"by the learned potential": 20, "by DFT": 3}, "in_ωB97X-D3(BJ)": {"parts": [{"part": "Hf", "count": 1, "Hirshfeld_charge_e": 0.42, "Hirshfeld_spin": 0.85}, {"part": "Cl", "count": 2, "distances_Å": {"Hf–Cl": 2.433}, "Hirshfeld_charge_e": -0.33, "Hirshfeld_spin": 0.04}, {"part": "Cl", "count": 1, "distances_Å": {"Hf–Cl": 2.439}, "Hirshfeld_charge_e": -0.36, "Hirshfeld_spin": 0.04}, {"part": "OSiH3", "count": 1, "distances_Å": {"Hf–O": 1.984}, "Hirshfeld_charge_e": -0.39, "Hirshfeld_spin": 0.04}], "angles_degrees": {"Cl–Hf–Cl": [95, 96, 147], "Cl–Hf–O": [93, 96, 145]}, "zero_point_energy_eV": 0.871, "atoms_Å": "Hf 0.000 0.000 0.000; Cl 2.145 1.056 0.447; Cl -1.295 1.602 1.306; Cl -1.468 -1.890 0.407; Si 1.356 -0.500 -3.207; O 0.522 -0.552 -1.832; H 1.005 0.699 -4.026; H 2.828 -0.465 -2.981; H 1.070 -1.696 -4.053"}}], "notes_on_the_results": {"doubts": ["In r²SCAN-D4 the adiabatic ionisation energy is above the vertical one, by up to 0.11 eV in electronic energy, which a method's own lowest structures and states couldn't give. These are single points on ωB97X-D3(BJ)'s, so at least one of the two values is poor there."]}, "run_times": ["ωB97X-D3(BJ) relaxations of a neutral species, with its vibrations, and its single points in four functionals and with spin–orbit coupling, and its ions at that structure, its Hartree–Fock orbitals and its dipole in small fields, in PySCF, 2 runs (8 to 9 atoms): 688 to 1,047 s each on 8 vCPUs (AMD EPYC).", "CCSD(T) in a quadruple-zeta basis, in PySCF, 17 runs (4 to 9 atoms): 78 to 4,818 s each on 16 vCPUs (AMD EPYC, Intel Xeon).", "search over the ions' shapes, conformers and spins, with the learned potential OrbMol-v2, 4 runs (4 to 9 atoms): 16 to 35 s each on 4 vCPUs (AMD EPYC).", "ωB97X-D3(BJ) relaxations of a cation, with its vibrations, and its single points in four functionals and with spin–orbit coupling, in PySCF, 2 runs (8 to 9 atoms): 495 to 983 s each on 8 vCPUs (AMD EPYC).", "ωB97X-D3(BJ) relaxations of an anion, with its vibrations, and its single points in four functionals and with spin–orbit coupling, in PySCF, 2 runs (8 to 9 atoms): 1,292 to 1,421 s each on 8 vCPUs (AMD EPYC).", "ωB97X-D3(BJ) relaxations of a neutral species, with its vibrations, and its single points in four functionals and with spin–orbit coupling, and its ions at that structure, its Hartree–Fock orbitals and its dipole in small fields, in PySCF, 3 runs (1 to 5 atoms): 20 to 545 s each on 4 vCPUs (AMD EPYC).", "CCSD(T) in a quadruple-zeta basis, in PySCF, 6 runs (1 to 5 atoms): 6 to 59 s each on 4 vCPUs (AMD EPYC, Intel Xeon).", "ωB97X-D3(BJ) relaxations of a cation, with its vibrations, and its single points in four functionals and with spin–orbit coupling, in PySCF, 3 runs (1 to 5 atoms): 14 to 374 s each on 4 vCPUs (AMD EPYC).", "ωB97X-D3(BJ) relaxations of an anion, with its vibrations, and its single points in four functionals and with spin–orbit coupling, in PySCF, 3 runs (1 to 5 atoms): 13 to 726 s each on 4 vCPUs (AMD EPYC)."]}